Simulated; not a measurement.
{"guest": "Ta", "face": "ZrSi₂(021)", "about": "Ta in place of Si, from the face inwards. That bears on whether it gathers at the face of a growing film of ZrSi2, or is buried in it. The face was cut from the crystal with a = 3.70, b = 14.79, c = 3.67 Å, with Si outermost.", "method": "Plane-wave PAW DFT in VASP 6.6.1, with its usual datasets at 450 eV. rev-vdW-DF2 made the structures, from the proposals of the learned potential PET-MAD. RPBE, BEEF-vdW and r²SCAN+rVV10 are single points on those, with all lengths scaled to each one's own lattice. The face is an ideal one, in a small cell with no other defect, and energies are electronic unless they say otherwise. The slab is Zr16Si32, 12.2 Å thick with its lowest 16 atoms held, in a cell of 0.61 nm² by 25.7 Å. Its k-mesh is 3×3 for structures and 4×5 shifted for energies, which are extrapolated from a Gaussian smearing of 0.2 eV, and have a dipole correction. The slab's runs have no spin, and each state was tested for a magnet from one start in rev-vdW-DF2. Against rev-vdW-DF2's, lengths are +0.7% in RPBE, +0.0% in BEEF-vdW, -0.2% in r²SCAN+rVV10. The guest is counted from solid Ta, and the atom that it replaces from solid Si, which needn't be in equilibrium with this compound.", "search": "One Si atom was replaced in each of 4 of its planes, which belong to 2 unlike sublattices. Energies are compared within each. At each site, PET-MAD relaxed 32 starts up to 1.5 Å off the site, and DFT the lowest one or two that stayed within 2.4 Å of it and left the other atoms on theirs. Any structure in which whole planes of the film had slid was set aside, even if lower, since these values are for the unfaulted film. The guest may be lower between the atoms, on top of the face, or where a neighbour has filled the site, none of which is sought here, and nor is any barrier.", "known_errors": ["Our check against measurements, mostly quoted ones, had only lone atoms in pure metals, with no halogen and only two on a lattice site. It added the interstitials' zero-point energies. For the deepest H's energy against the enthalpy of solution in the bulk, in 14 cases (H), rev-vdW-DF2 was off by a mean 0.11 eV (24% of their mean size), and by 21% in the changes between them, which met our mark. The first figure is 42% in RPBE, 52% in BEEF-vdW and 23% in r²SCAN+rVV10. For the face's state against the deepest, beside the enthalpy of segregation, in 15 cases (C, S, Si and H), rev-vdW-DF2 was off by a mean 0.29 eV (23% of their mean size), and by 56% in the changes between them, which missed our mark. The first figure is 25% in RPBE, 25% in BEEF-vdW and 30% in r²SCAN+rVV10. Those on a lattice site were off by 0.70 eV (50%) and 0.75 eV (79%), against measurements that we had marked beforehand as weak.", "In random samples, the differences between a case's states and tops moved by a mean 0.01 eV (1% of their mean size) and at most 0.10 eV, in 174 cases, with two more k-points each way in rev-vdW-DF2. Lone atoms' formation energies then moved by a mean 0.01 eV (1% of their mean size) and at most 0.14 eV, in 171 cases. The Bader charges' grid wasn't tested.", "Our DFT code, a second code with its own datasets, differed on the energies between states and tops by a mean 0.02 eV (1% of their mean size) and at most 0.14 eV, in 122 cases, and in r²SCAN+rVV10 by a mean 0.02 eV (1% of their mean size) and at most 0.15 eV, in 122 cases. It didn't repeat the formation energies.", "On lattice sites, a larger slab moved those differences in rev-vdW-DF2 by a mean 0.11 eV (13% of their mean size) and at most 0.53 eV, in 18 cases, and the formation energies by a mean 0.09 eV (5% of their mean size) and at most 0.59 eV, in 20 cases.", "Between the atoms, a larger slab moved those differences in rev-vdW-DF2 by a mean 0.08 eV (4% of their mean size) and at most 0.37 eV, in 9 cases, and the formation energies by a mean 0.05 eV (4% of their mean size) and at most 0.20 eV, in 9 cases.", "With three times the starts, on the same potential, 1 of 119 states and 1 of 15 tops were new or over 0.05 eV lower."], "sites": [{"site_under_the_outermost_atoms_Å": 0.0, "sublattice": "A", "the_guest_lies": "in the site", "formation_energy_eV": {"rev-vdW-DF2": 2.83, "RPBE": 2.77, "BEEF-vdW": 2.8, "r²SCAN+rVV10": 3.02, "range": "0.25 eV, 9% of their mean size", "signs": "agree"}, "energy_over_that_at_5.6_Å_eV": {"rev-vdW-DF2": 0.88, "RPBE": 0.92, "BEEF-vdW": 0.89, "r²SCAN+rVV10": 1.11, "range": "0.23 eV, 24% of their mean size", "signs": "agree"}, "in_rev-vdW-DF2": {"move_off_the_site_Å": 0.27, "height_over_the_clean_face's_outermost_atoms_Å": 0.24, "nearest_neighbours_Å": {"Si": [2.51], "Zr": [2.91, 2.91, 2.92, 2.93]}, "bader_charge_e": -0.18, "largest_move_of_a_film_atom_Å": 0.09, "it_and_its_neighbours_Å": "Ta 0.00 0.00 0.24; Si -0.28 -0.07 -2.25; Zr 1.98 -1.46 -1.32; Zr 1.18 2.15 -1.33; Zr -2.25 1.34 -1.05; Zr -1.44 -2.20 -1.05"}}, {"site_under_the_outermost_atoms_Å": 0.4, "sublattice": "B", "the_guest_lies": "beside or over the vacancy, rather than in it", "formation_energy_eV": {"rev-vdW-DF2": 2.82, "RPBE": 2.7, "BEEF-vdW": 2.77, "r²SCAN+rVV10": 2.93, "range": "0.23 eV, 8% of their mean size", "signs": "agree"}, "energy_over_that_at_5.3_Å_eV": {"rev-vdW-DF2": 0.01, "RPBE": 0.04, "BEEF-vdW": 0.02, "r²SCAN+rVV10": 0.05, "range": "0.04 eV, of values near zero", "signs": "too near zero to tell"}, "in_rev-vdW-DF2": {"move_off_the_site_Å": 0.86, "height_over_the_clean_face's_outermost_atoms_Å": -0.03, "nearest_neighbours_Å": {"Si": [2.47, 2.7, 2.99], "Zr": [2.74, 2.92]}, "bader_charge_e": 0.2, "largest_move_of_a_film_atom_Å": 0.39, "it_and_its_neighbours_Å": "Ta 0.00 0.00 -0.03; Si 0.91 -0.87 -2.15; Si 0.48 -2.65 -0.27; Zr -1.86 -1.54 -1.33; Zr 2.39 1.29 -1.10; Si -0.02 2.56 -1.57"}}, {"site_under_the_outermost_atoms_Å": 5.3, "sublattice": "B", "the_guest_lies": "beside or over the vacancy, rather than in it", "formation_energy_eV": {"rev-vdW-DF2": 2.82, "RPBE": 2.66, "BEEF-vdW": 2.76, "r²SCAN+rVV10": 2.88, "range": "0.22 eV, 8% of their mean size", "signs": "agree"}, "in_rev-vdW-DF2": {"move_off_the_site_Å": 0.86, "height_over_the_clean_face's_outermost_atoms_Å": -4.43, "nearest_neighbours_Å": {"Si": [2.47, 2.47, 2.66], "Zr": [2.76, 2.76, 2.97]}, "bader_charge_e": 0.34, "largest_move_of_a_film_atom_Å": 0.3, "it_and_its_neighbours_Å": "Ta 0.00 0.00 -4.43; Si -0.64 -2.27 -3.69; Si -1.53 1.80 -3.70; Si 1.72 0.40 -2.44; Zr 1.38 2.38 -4.35; Zr 2.29 -1.54 -4.34; Zr -2.90 -0.63 -4.66"}}, {"site_under_the_outermost_atoms_Å": 5.6, "sublattice": "A", "the_guest_lies": "beside or over the vacancy, rather than in it", "formation_energy_eV": {"rev-vdW-DF2": 1.96, "RPBE": 1.85, "BEEF-vdW": 1.9, "r²SCAN+rVV10": 1.91, "range": "0.11 eV, 6% of their mean size", "signs": "agree"}, "in_rev-vdW-DF2": {"move_off_the_site_Å": 0.86, "height_over_the_clean_face's_outermost_atoms_Å": -5.91, "nearest_neighbours_Å": {"Si": [2.71, 2.73, 2.81, 2.81, 2.85, 2.87], "Zr": [2.77, 2.78, 2.79, 2.79]}, "bader_charge_e": 0.31, "largest_move_of_a_film_atom_Å": 0.42, "it_and_its_neighbours_Å": "Ta 0.00 0.00 -5.91; Si 1.05 0.23 -3.42; Si 2.58 0.58 -6.57; Zr 0.48 2.09 -7.67; Zr 1.32 -1.70 -7.67; Zr -1.30 1.70 -4.13; Zr -0.45 -2.10 -4.13; Si -2.22 1.42 -6.88; Si -1.40 -2.23 -6.89; Si -2.69 -0.60 -5.19; Si -0.99 -0.23 -8.60"}}], "doubts": ["Some of these results are doubtful; see the notes after them."], "notes_on_the_results": {"doubts": ["The state at 0.4 Å isn't the lowest that was found. A structure with one of the film's atoms moved by over 1.5 Å lies 0.74 eV lower, in rev-vdW-DF2 on the structures' mesh, and such structures weren't sought for themselves."]}, "run_times": ["rev-vdW-DF2 single points on a crystal at several volumes in VASP, 3 runs (1 to 6 atoms): 395 to 877 s each on 16 vCPUs (AMD EPYC).", "RPBE single points on a crystal at several volumes in VASP, 3 runs (1 to 6 atoms): 23 to 248 s each on 16 vCPUs (AMD EPYC, Intel Xeon).", "BEEF-vdW single points on a crystal at several volumes in VASP, 3 runs (1 to 6 atoms): 386 to 932 s each on 16 vCPUs (AMD EPYC, Intel Xeon).", "r²SCAN+rVV10 single points on a crystal at several volumes in VASP, 3 runs (1 to 6 atoms): 97 to 2,069 s each on 16 vCPUs (AMD EPYC).", "a search with the learned potential PET-MAD, 5 runs (48 atoms): 34 to 58 s each on 16 vCPUs (AMD EPYC, Intel Xeon).", "rev-vdW-DF2 relaxation of a slab in VASP, with the learned potential PET-MAD choosing the steps, 9 runs (48 atoms): 374 to 1,316 s each on 16 vCPUs (AMD EPYC, Intel Xeon).", "rev-vdW-DF2 single point on a slab in VASP, with Bader's charges by critic2, 5 runs (48 atoms): 384 to 564 s each on 16 vCPUs (AMD EPYC, Intel Xeon).", "RPBE, BEEF-vdW and r²SCAN+rVV10 single points on a slab in VASP, 5 runs (48 atoms): 1,363 to 2,351 s each on 16 vCPUs (AMD EPYC, Intel Xeon).", "rev-vdW-DF2 test for spin in VASP, 5 runs (48 atoms): 939 to 1,321 s each on 16 vCPUs (AMD EPYC, Intel Xeon)."]}